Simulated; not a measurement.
{"formula": "Cs3TbDy2Se6", "space_group": "C2/m", "property": "relaxed structure and formation energy", "method": {"name": "r²SCAN+rVV10", "program": "our DFT code"}, "notes": ["A learned potential took the relaxation's first steps, and DFT finished it. No distortion of lower symmetry was looked for, except any that an order of spins or orbitals brings, so the crystal may be unstable against one.", "The hull is built from a list of measured and predicted phases of these elements, in the same method. Most of those were relaxed by a learned potential and then loosely by DFT, which in a few left the potential's cell as it was.", "A label such as Cs1 counts that element's sites, in the structure's order.", "The formation energy is relative to bcc Cs, hcp Tb (taken without spin, though weak 5d moments would lower that metal by about 20 meV per atom in r²SCAN with 4f frozen), hcp Dy (taken without spin, though weak 5d moments would lower that metal by about 20 meV per atom in r²SCAN with 4f frozen) and trigonal Se.", "Our list of phases has no other structure of this formula, so none was compared.", "Tb and Dy are calculated as trivalent, with their 4f electrons held in the core, so those moments and levels are left out. Their PAW files are pslibrary's, regenerated with an added f projector that was set by agreement with VASP.", "Holding 4f in the core leaves false steps in formation energy from one lanthanide to the next. The energy above the hull mostly cancels these steps. A frozen 4f shell overstates the lanthanides' contraction. In our r²SCAN tests against measured cells, insulators' volumes were typically 2% too large with Pr or Nd and 1 to 2% too small with Dy to Tm, against 0.5% too large with Y, La or Lu.", "The gap in r²SCAN+rVV10 is usually too narrow, but the 4f levels that are left out, above all Pr's and Tb's, can really lie inside a wide gap, and make the real one narrower still."], "values": {"formation_energy_eV_per_atom": -2.044, "energy_above_hull_meV_per_atom": 3, "band_gap_eV": 2.08, "gap_is_direct": false, "least_direct_gap_eV": 2.51, "density_g_per_cm3": 5.89, "volume_Å3_per_atom": 31.87, "magnetic_order_without_4f_moments": "none", "dimensions_of_bonding": 3, "is_polar": false, "nearest_neighbours_Å": {"Dy–Se": 2.88, "Tb–Se": 2.89, "Cs–Se": 3.56}, "neighbours": {"Cs1": "6 Se at 3.56 Å", "Cs2": "6 Se at 3.56 Å", "Tb": "6 Se at 2.89 Å [TbSe₆ octahedron, angles 86 to 94°]", "Dy": "6 Se at 2.88 Å [DySe₆ octahedron, angles 86 to 94°]", "Se1": "2 Dy at 2.88 Å, 1 Tb at 2.89 Å and 3 Cs at 3.56 Å", "Se2": "2 Dy at 2.88 Å, 1 Tb at 2.89 Å and 3 Cs at 3.56 Å"}, "lowest_mixture_of_other_formulas": [{"formula": "CsDySe2", "space_group": "P6_3/mmc", "share_of_atoms": 0.667, "formation_energy_eV_per_atom": -2.046, "structure_is_by_analogy": true}, {"formula": "CsTbSe2", "space_group": "P6_3/mmc", "share_of_atoms": 0.333, "formation_energy_eV_per_atom": -2.048, "structure_is_by_analogy": true}], "energy_above_that_mixture_meV_per_atom": 3}, "structure": {"cell": {"a": 7.288, "b": 12.625, "c": 8.662, "beta": 106.29}, "sites": [["Cs", "2a", 0, 0, 0], ["Cs", "4g", 0, 0.3337, 0], ["Tb", "2d", 0, 0.5, 0.5], ["Dy", "4h", 0, 0.1667, 0.5], ["Se", "4i", 0.2277, 0, 0.6867], ["Se", "8j", 0.2296, 0.3327, 0.6869]], "relaxed_in": "r²SCAN+rVV10", "before_relaxation": {"source": "a calculated one from the Alexandria database", "space_group": "C2/m", "cell": {"a": 7.401, "b": 12.818, "c": 8.732, "beta": 106.41}, "sites": [["Cs", "2a", 0, 0, 0], ["Cs", "4g", 0, 0.3334, 0], ["Tb", "2d", 0, 0.5, 0.5], ["Dy", "4h", 0, 0.1667, 0.5], ["Se", "4i", 0.2275, 0, 0.6856], ["Se", "8j", 0.2291, 0.3328, 0.6856]]}}, "notes_on_the_results": {"notes": ["Through its 6 Se, Tb shares edges with 6 Dy. Through its 6 Se, Dy shares edges with 3 Tb and 3 Dy. That count leaves out Cs.", "No moments survive from a start with parallel spins.", "The band gap is indirect, from Γ to the zone-boundary point k = (0, 1, 0). The least direct gap lies at a point near k = (0.51, 0.3, −0.45). Here k is in the reciprocal axes of the conventional cell."], "on_the_method": {"known_error": "On compounds with a large volume per atom in our tests, it missed measured formation enthalpies by 0.06 eV per atom and volumes by 1.7% on average. Its competing phases and elements may have used any of our builds. Put on one zero, their energies agreed within 0.13 meV per atom in nine of ten, but about one magnetic run in fifty ended in another state."}}, "run_times": {"relaxation_and_ground_state": ["The learned potential PET-OMat, first guess at the structure, which DFT may not use (12 atoms): 7 s on 4 vCPUs (AMD EPYC).", "Our DFT code, r²SCAN+rVV10 single point (12 atoms, 24 k-points, spin-polarised): 28 s on 4 vCPUs (Intel Xeon).", "Our DFT code, r²SCAN+rVV10 single point (12 atoms, 100 k-points): 15 s on 16 vCPUs (Intel Xeon).", "Our DFT code, r²SCAN+rVV10 relaxation (12 atoms, 24 k-points, 5 steps): 12 s on 16 vCPUs (Intel Xeon).", "Our DFT code, r²SCAN+rVV10 single point with band energies, 3 runs (12 atoms, 30 k-points): from 10 s (bands at 52 k-points) to 20 s (bands at 68 k-points) on 16 vCPUs (Intel Xeon), summing to 50 s.", "Together these used 23 vCPU-minutes."]}}